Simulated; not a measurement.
{"formula": "NaTiCl2F2", "space_group": "C2/c", "property": "band gap", "method": {"name": "HSE06, without phonons or spin–orbit coupling", "program": "dft", "known_error": "In our tests on 44 magnetic insulators of 3d metals, HSE06 missed the measured gap, mostly an edge of absorption, by 0.7 eV on average, and was usually too wide."}, "notes": ["Excitations within a partly filled d shell can absorb light far below this gap.", "Coordinates of k are in the reciprocal axes of the conventional cell.", "The remaining notes are on the crystal's structure and ground state.", "r²SCAN+U can choose the wrong magnetic order, or give one to a crystal that really has none.", "A U can give moments to a compound with one d electron that really has none, as it does the metal SrVO₃, and VO₂, whose ions really pair."], "caution": "The crystal's structure or ground state is in some doubt; see the notes after the results.", "structure": {"cell": {"a": 11.839, "b": 5.925, "c": 6.746, "beta": 91.6}, "sites": [["Na", "4e", 0, 0.0893, 0.25], ["Ti", "4c", 0.25, 0.25, 0], ["Cl", "8f", 0.1715, 0.4248, 0.3039], ["F", "8f", 0.11, 0.1026, 0.9711]], "relaxed_in": "r²SCAN+U (U = 1.4 eV on Ti)", "starting_structure": "a calculated one, made by putting other elements into a structure from the Materials Project or the Crystallography Open Database and relaxing it with the learned potential PET-OMat"}, "values": {"band_gap_eV": 3.45, "gap_type": "indirect", "valence_top_at": "zone-boundary point k = (1, 0, −0.5)", "conduction_bottom_at": "zone-boundary point k = (0.5, 0.5, −0.5)", "least_direct_gap_eV": 3.51, "least_direct_gap_at": "zone-boundary point k = (0.5, 0.5, −0.5)", "sizes_of_the_largest_moments_within_atomic_spheres_μB": {"Ti": 0.66}}, "ground_state": {"method": "r²SCAN+U", "program": "dft", "energy_above_hull_meV_per_atom": 39, "band_gap_eV": 2.39, "magnetic_order": "antiferromagnetic", "kind_of_order_is_decided_in_this_method": false}, "notes_on_the_results": {"notes": ["The remaining notes are on the crystal's structure and ground state.", "Started from a learned potential's guess instead, DFT relaxes the crystal into another form, with space group C2/c and 17.89 Å³ per atom, which is 13 meV per atom lower, and which the energy above the hull doesn't count.", "The magnetic order is undecided, since the lowest states are too close to rank with confidence.", "The gap depends on the order: in r²SCAN+U and on the same k-points, another state, with a net moment of 1.0 μB per formula unit, has a gap that is 0.19 eV narrower."]}, "run_times": {"this_property": ["HSE06 single point with band energies (12 atoms, 36 k-points, bands at 7 k-points, spin-polarised): 50 s on 16 vCPUs (Intel Xeon)."]}}